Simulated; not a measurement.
{"formula": "CsYZnO3", "space_group": "Cmcm", "property": "effective masses", "method": {"name": "r²SCAN without spin–orbit coupling or phonons, as the bare bands' conductivity masses, averaged over each edge's carriers at 300 K", "program": "The DFT code and BoltzTraP2 26.3.1", "known_error": "We have no test on bands as narrow as its holes', whose masses depend strongly on the functional, and whose real carriers often hop as small polarons, while in our tests the electrons' masses of 12 semiconductors were 8% off HSE06's."}, "notes": ["A carrier's mass is the harmonic mean over directions.", "The distance to the next band is the least at one k-point, among the states within 0.1 eV of the edge.", "Coordinates of k are in the reciprocal axes of the conventional cell.", "The remaining notes are on the crystal's structure and ground state.", "The gap in r²SCAN is typically 20 to 30% too narrow, by our tests."], "structure": {"cell": {"a": 3.563, "b": 13.382, "c": 9.116}, "sites": [["Cs", "4c", 0, 0.2754, 0.25], ["Y", "4a", 0, 0, 0], ["Zn", "4c", 0, 0.5529, 0.25], ["O", "4c", 0, 0.9709, 0.25], ["O", "8f", 0, 0.3975, 0.5546]], "relaxed_in": "r²SCAN", "starting_structure": "a calculated one, made by putting other elements into a structure from the Materials Project or the Crystallography Open Database and relaxing it with the learned potential PET-OMat"}, "values": {"electron_mass_mₑ": 0.39, "electron_masses_by_direction_mₑ": {"along c": 0.38, "along a": 0.4, "along b": 0.41}, "electron_density_of_states_mass_mₑ": 0.39, "effective_density_of_conduction_states_at_300_K_per_cm3": 6e+18, "conduction_bottom_at": "Γ", "distance_to_the_next_conduction_band_eV": 1.52, "hole_mass_mₑ": 5.6, "hole_masses_by_direction_mₑ": {"along c": 3.7, "along a": 4.5, "along b": 24}, "hole_density_of_states_mass_mₑ": 16, "effective_density_of_valence_states_at_300_K_per_cm3": 1.7e+21, "valence_top_at": "near k = (0.24, 1, 0.5)", "distance_to_the_next_valence_band_eV": 0.0}, "ground_state": {"method": "r²SCAN", "program": "dft", "energy_above_hull_meV_per_atom": 22, "magnetic_order": "none"}, "notes_on_the_results": {"notes": ["Two bands meet at the valence top, to within 5 meV."]}, "run_times": {"this_property": ["r²SCAN single point with band energies, 3 runs (12 atoms, 40 k-points): from 7 s (bands at 1 k-point) to 18 s (bands at 31 k-points) on 4 vCPUs (Intel Xeon), summing to 42 s.", "r²SCAN single point with band energies, 4 runs (12 atoms, 40 k-points): from 9 s (bands at 252 k-points) to 20 s (bands at 320 k-points) on 16 vCPUs (Intel Xeon), summing to 62 s.", "BoltzTraP2, band interpolation and Boltzmann transport (12 atoms, 7 bands, 588 irreducible k-points): 28 s on 4 vCPUs (AMD EPYC).", "Together these used 21 vCPU-minutes."]}}